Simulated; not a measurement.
{"formula": "ScAuGa", "space_group": "P-6m2", "property": "Bader charges", "method": {"name": "r²SCAN, with Bader's analysis of the density", "program": "our DFT code", "known_error": "In our tests on over 100 crystals, our DFT code's and VASP's mean charges of an element differed by 0.01 e in the median, and by about 0.3 e at most, in perchlorates, where our DFT code's match a calculation with all the electrons."}, "notes": ["Sites are numbered by element in the order of the structure's list, and are given only where an element's atoms differ by 0.05 e or more.", "A Bader charge is not an oxidation state: in a salt it's usually smaller, and in an alloy it also counts how the atoms share the space.", "Our own script averages the atoms' charges, and gives any maximum of the density on a bond between two like atoms of a non-metal or metalloid to those atoms.", "Electrons between the atoms, as in an electride, count as an atom's unless the density has a maximum there.", "The values leave out spin–orbit coupling."], "values": {"mean_charges_e": {"Sc": 1.63, "Au": -1.44, "Ga": -0.18}, "charges_of_unlike_sites_e": {"Sc1": 1.67, "Sc2": 1.59}, "mean_basin_volumes_Å3": {"Sc": 11.4, "Au": 25.9, "Ga": 17.7}}, "structure": {"cell": {"a": 4.393, "c": 6.575}, "sites": [["Sc", "1a", 0, 0, 0], ["Sc", "1b", 0, 0, 0.5], ["Au", "2h", "1/3", "2/3", 0.2355], ["Ga", "2i", "2/3", "1/3", 0.2867]], "relaxed_in": "r²SCAN", "starting_structure": "a calculated one, made by putting other elements into a structure from the Materials Project or the Crystallography Open Database and relaxing it with the learned potential PET-OMat"}, "ground_state": {"method": "r²SCAN", "program": "our DFT code", "energy_above_hull_meV_per_atom": 0, "magnetic_order": "none"}, "run_times": {"this_property": ["Our DFT code, r²SCAN single point with Bader charges (6 atoms, 968 k-points): 19 s on 4 vCPUs (AMD EPYC)."]}}